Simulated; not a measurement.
{"formula": "Eu2GeSe4", "space_group": "P2_1", "property": "band gap and magnetic moments under pressure", "method": {"name": "r²SCAN+rVV10, from cells of slightly less and more volume with the shape and atoms relaxed, at 0 K", "program": "dft", "known_error": "In our tests of r²SCAN on nine mostly stiff crystals without moments, the gap's dE/d ln V was on average 1.0 eV from the measured one and its dE/dP 7 meV per GPa, though a soft crystal's error per GPa can be many times that, and those tests say nothing of a magnet's slopes."}, "notes": ["The remaining notes are on the crystal's structure and ground state.", "A real form can lie above another if it is made at high pressure or temperature. DFT can also misrank two forms, as r²SCAN puts rutile above anatase, and hcp Co above bcc.", "r²SCAN can make the volume of a compound of divalent Eu 5% too small.", "r²SCAN puts europium's filled 4f states too high, so the real gap may be much wider than r²SCAN's.", "r²SCAN+rVV10 can choose the wrong magnetic order, or give one to a crystal that really has none."], "caution": "Some of these results are doubtful; see the notes after them.", "structure": {"cell": {"a": 6.881, "b": 7.07, "c": 8.227, "beta": 107.81}, "sites": [["Eu", "2a", 0.2247, 0, 0.0562], ["Eu", "2a", 0.2501, 0.9863, 0.5626], ["Ge", "2a", 0.2338, 0.5304, 0.8065], ["Se", "2a", 0.0206, 0.2693, 0.2623], ["Se", "2a", 0.0231, 0.259, 0.7508], ["Se", "2a", 0.4217, 0.5848, 0.0953], ["Se", "2a", 0.4254, 0.5686, 0.6135]], "relaxed_in": "r²SCAN+rVV10", "starting_structure": "a measured one from the Crystallography Open Database"}, "values": {"gap_slope_with_pressure_meV_per_GPa": 9.7, "gap_slope_with_log_volume_eV": -0.35, "least_direct_gap_slope_with_log_volume_eV": -0.39, "log_moment_slope_with_log_volume": 0.01, "hydrostatic_bulk_modulus_GPa": 36.1}, "ground_state": {"method": "r²SCAN+rVV10", "program": "dft", "energy_above_hull_meV_per_atom": 23, "band_gap_eV": 0.1, "magnetic_order": "ferromagnetic"}, "notes_on_the_results": {"notes": ["With 1% less and more volume (steps of 0.01 in ln V), and the shape and atoms relaxed, in the same magnetic order, the pressure changes by +0.37 and −0.35 GPa, which is a bulk modulus of 36.1 GPa. Each 1% of volume changes a by 0.31%, b by 0.40% and c by 0.29%, and the angles too.", "The r²SCAN+rVV10 gap changes by +4 meV when squeezed and by −3 meV when stretched, so dE/d ln V is −0.35 eV and dE/dP is 9.7 meV per GPa.", "The least direct gap changes by +4 meV when squeezed and by −3 meV when stretched, so its dE/d ln V is −0.39 eV and its dE/dP is 10.8 meV per GPa.", "The integral of the spin density's size, which is 2.03 μB per atom, changes by 0.00% when squeezed and by +0.01% when stretched, so d ln m/d ln V is 0.01. The net moment doesn't change.", "A slope of under 1 eV in the volume is within the method's error, so even its sign is unsure.", "The remaining notes are on the crystal's structure and ground state.", "Another structure of this formula, one built by analogy with a form of Sr₂GeSe₄, in space group Ama2, lies 10 meV per atom below the crystal."]}, "run_times": {"this_property": ["r²SCAN+rVV10 relaxation in a fixed cell, 7 runs (14 atoms, 120 k-points, spin-polarised): from 66 s (1 step) to 2.7 min (5 steps) on 16 vCPUs (AMD EPYC), summing to 13 min.", "r²SCAN+rVV10 single point with band energies, 3 runs (14 atoms, 120 k-points, spin-polarised): from 1.9 min to 2.2 min (both of those: bands at 202 k-points) on 16 vCPUs (AMD EPYC), summing to 6.0 min.", "Together these used 5.0 vCPU-hours."]}}